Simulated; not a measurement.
{"formula": "PrScGe", "space_group": "I4/mmm", "property": "optical response and colour of a metal", "method": {"name": "r²SCAN", "program": "our DFT code", "known_error": "In our tests on 21 metals, its reflectance near 633 nm missed the measured one by 4 percentage points in the median, but by 19 to 28 in copper, TiN and AuAl₂, and in an earlier test by 38 in VN."}, "notes": ["The spectrum is that of independent particles, without local fields or spin–orbit coupling. The free electrons' damping isn't calculated, but taken as 0.1 eV. The transitions between bands are smeared by 0.1 eV, and their lifetimes, which would smooth peaks and dips, are left out.", "A reflectance is a flat surface's at normal incidence, and the colour is that of its mirror reflection in daylight. They and ε are means over polarisations. The film is free-standing and has that mean ε, and the sunlight is AM1.5G. The sphere is far smaller than the wavelength, and a value for a range is a mean over photon energy.", "These are the figures of the magnetic order that is given, and can change much with that order. The plasma energy and colour can be far off if the moments are false. The 4f electrons of Pr are held in the core, so every transition from or to them is missing.", "The lowest plasmon is taken as the first energy at which ε₁ rises through zero with an ε₂ under 2, or under 5 if that zero is sharp. The strongest peak of energy loss can lie far higher. Over 8 eV ε₁ often grazes zero, so the plasmon can be many eV wide, and another zero could have counted. Its energy hasn't been tested against measurement.", "The remaining notes are on the crystal's structure and ground state.", "Pr is calculated as trivalent, with its 4f electrons held in the core, so their moment and levels are left out. Its PAW file is pslibrary's, regenerated with an added f projector that was set by agreement with VASP.", "r²SCAN can give a metal moments that are too large, or that the real one lacks, and can choose the wrong order."], "structure": {"cell": {"a": 4.337, "c": 16.121}, "sites": [["Pr", "4e", 0, 0, 0.1772], ["Sc", "4c", 0, 0.5, 0], ["Ge", "4e", 0, 0, 0.3795]], "relaxed_in": "r²SCAN", "starting_structure": "a calculated one from the Materials Project"}, "values": {"unscreened_plasma_energy_of_free_electrons_eV": 2.18, "least_unscreened_plasma_energy_over_polarisations_eV": 1.49, "polarisation_of_plasmon_and_onset": "across c", "lowest_plasmon_eV": 13.92, "interband_onset_eV": null, "reflectance_percent": {"450 nm": 46, "550 nm": 46, "633 nm": 50, "650 nm": 50}, "permittivity_at_633_nm": {"ε1": 4.2, "ε2": 19}, "interband_ε2": {"0.5 eV": 18, "0.75 eV": 15, "1 eV": 18, "1.25 eV": 15, "1.5 eV": 19, "2 eV": 18, "3 eV": 11, "5 eV": 10}, "colour_CIELAB": {"L*": 74, "a*": 3, "b*": 1, "C*": 3}, "sunlight_absorbed_by_an_opaque_piece_percent": 54, "daylight_through_a_10_nm_film_percent": 29, "width_of_hyperbolic_range_eV": 0.0, "absorption_of_a_small_sphere_in_water_um2_per_um3": {"400 to 700 nm": 16, "700 to 1350 nm": 4.4}, "mean_interband_ε2_from_800_to_2500_nm": 16}, "ground_state": {"method": "r²SCAN", "program": "our DFT code", "energy_above_hull_meV_per_atom": 0, "magnetic_order_without_4f_moments": "ferromagnetic"}, "notes_on_the_results": {"notes": ["The free electrons' plasma energy is 2.18 eV (2.5 across c and 1.5 along c). The plasmon is given for light polarised across c, where the crystal conducts best. That polarisation's ε₁ first rises through zero at 0.50 eV, but with an ε₂ of 20 that is too damped to count as a plasmon. The lowest zero that is sharp, or has little loss, is the plasmon at 13.92 eV.", "Up to 8 eV, the mean ε₂ of the transitions between bands has local peaks of 21 at 1.7 eV and 11 at 4.4 eV. For light polarised across c, the ε₂ of the transitions between bands is already over 1 at 0.3 eV, the lowest energy that is looked at, so no onset is given. A clear window, in which it stays under 1 just above the plasmon, is looked for only where the plasmon lies under 5 eV.", "At 633 nm, by axis, ε is 7.4 + 18i across c and −2.1 + 21i along c. Depending on the polarisation, it reflects 47% across c and 56% along c, a contrast of 9 points.", "The absorption of a small sphere of it in water has no strong, clear peak between 0.5 and 5 eV, but rises to 51 μm² per μm³ by 5 eV. The sphere's plasmon needs ε₁ near −3.5 and a small ε₂.", "From 1.82 eV to 2.38 eV, ε₁ is negative for one polarisation and positive for another, and that is the widest of several such stretches. But to count as hyperbolic it has to be larger in size than ε₂ in both, and no such range is 0.05 eV wide. Within that stretch it comes nearest at 2.04 eV, where ε is 6.2 + 17i across c and −2.8 + 18i along c."]}, "run_times": {"this_property": ["Our DFT code, r²SCAN single point with independent-particle optics (6 atoms, 576 k-points, 63 empty bands, spin-polarised): 7.9 min on 4 vCPUs (AMD EPYC)."]}}